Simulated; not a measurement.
{"formula": "YAuSb", "space_group": "P6_3/mmc", "property": "Mössbauer parameters", "of": {"nucleus": "121Sb"}, "method": {"name": "r²SCAN", "program": "dft", "known_error": "In our tests its isomer shifts missed 16 measured ones by 0.5 mm/s on average, and its quadrupole couplings missed 83 measured ones of various elements, three of them Sb's, by 10% in the median."}, "notes": ["The parameters are for atoms at rest. Velocities are for the γ ray of 37.13 keV. The coupling is eQVzz, for the ground level's tabulated quadrupole moment Q of −543 mb (Stone, IAEA, INDC(NDS)-0833, 2021).", "The isomer shift is against InSb, from the density at the nucleus by a straight line that is fitted to the measured shifts of 16 sites. In our tests that line put InSb itself at +0.47 mm/s, and not at zero. How well it ranks similar crystals hasn't been tested.", "Spin–orbit coupling is left out, which can move the gradients at and beside Au and Sb. In our tests it moved some heavy elements' by next to nothing, and Bi's in Bi₂Se₃ by over half."], "caution": "The crystal's structure or ground state is in some doubt; see the notes after the results.", "values": {"sites": {"Sb": {"isomer_shift_mm_per_s": 1.51, "quadrupole_coupling_mm_per_s": 3.56, "Vzz_1e21_V_per_m2": -8.12, "asymmetry": 0, "Vzz_axis": "along c"}}}, "structure": {"cell": {"a": 4.529, "c": 16.618}, "sites": [["Y", "2a", 0, 0, 0], ["Y", "2b", 0, 0, 0.25], ["Au", "4f", "1/3", "2/3", 0.1644], ["Sb", "4f", "1/3", "2/3", 0.6067]], "relaxed_in": "r²SCAN", "starting_structure": "a calculated one, made by putting other elements into a structure from the Materials Project or the Crystallography Open Database and relaxing it with the learned potential PET-OMat"}, "ground_state": {"method": "r²SCAN", "program": "dft", "energy_above_hull_meV_per_atom": 12, "magnetic_order": "none"}, "notes_on_the_results": {"notes": ["By Löwdin's projections, Sb's valence shell holds 1.59 s and 3.97 p electrons, of which the p orbital along the axis of Vzz holds 1.34 electrons, and the two across it 1.31 each on average. These counts move charge from anions to cations, so they compare only between sites with like neighbours, and to about 0.03 electron. In our tests an imbalance of under 0.2 electron followed the gradient poorly. In a few test crystals an s electron was worth about −19 mm/s of shift, and a p electron +1.", "The remaining notes are on the crystal's structure and ground state.", "The ground state's bands, in r²SCAN, touch or overlap only slightly, and that functional can close a real gap."]}, "run_times": {"this_property": ["r²SCAN single point with electric field gradients (12 atoms, 784 k-points): 11 s on 16 vCPUs (AMD EPYC).", "r²SCAN single point with electric field gradients (12 atoms, 363 k-points): 15 s on 4 vCPUs (AMD EPYC).", "r²SCAN single point (12 atoms, 363 k-points): 26 s on 4 vCPUs (AMD EPYC).", "Together these used 5.7 vCPU-minutes."]}}